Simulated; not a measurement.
{"formula": "La2ZnCoO6", "space_group": "R-3", "property": "relaxed structure and formation energy", "method": {"name": "r²SCAN+U (U = 2.3 eV on Co)", "program": "dft", "known_error": "On oxides and halides with a U in our tests, it missed measured formation enthalpies by 0.03 eV per atom and volumes by 1% on average. Its competing phases and elements may have used any of our builds. Put on one zero, their energies agreed within 0.13 meV per atom in nine of ten, but about one magnetic run in fifty ended in another state."}, "notes": ["A learned potential took the relaxation's first steps, and DFT finished it. No distortion of lower symmetry was looked for, except any that an order of spins or orbitals brings, so the crystal may be unstable against one.", "The hull is built from a list of measured and predicted phases of these elements, in the same method. Most of those were relaxed by a learned potential and then loosely by DFT, which in a few left the potential's cell as it was.", "The energies of the metals with a U, and of O₂, F₂ and Cl₂, each have a shift that is fitted to measured formation enthalpies.", "Through its 9 O, La shares faces with 1 Zn and 1 Co, edges with 6 La, 3 Zn and 3 Co, and corners with 6 La. Through its 6 O, Zn shares faces with 2 La, edges with 6 La, and corners with 6 Co. Through its 6 O, Co shares faces with 2 La, edges with 6 La, and corners with 6 Zn.", "The formation energy is relative to double hcp La, hcp Zn, Co's fitted energy and O₂'s fitted energy.", "The relaxed crystal is itself among the listed phases, one from the Materials Project.", "Its gap is called direct or indirect in the zone of the magnetic cell, which is twice as large as the crystal's primitive cell and folds its bands.", "In our tests on oxides, the gap in r²SCAN with a U missed measured ones by 0.5 eV on average, and was about as often too wide as too narrow.", "r²SCAN+U can choose the wrong magnetic order, or give one to a crystal that really has none."], "caution": "Some of these results are doubtful; see the notes after them.", "values": {"formation_energy_eV_per_atom": -2.594, "energy_above_hull_meV_per_atom": 0, "band_gap_eV": 1.58, "gap_is_direct": false, "least_direct_gap_eV": 1.6, "density_g_per_cm3": 7.13, "volume_Å3_per_atom": 11.6, "magnetic_order": "antiferromagnetic", "kind_of_order_is_decided_in_this_method": true, "net_moment_μB_per_formula_unit": 0.0, "dimensions_of_bonding": 3, "is_polar": false, "nearest_neighbours_Å": {"Co–O": 1.88, "Zn–O": 2.04, "La–O": 2.44}, "neighbours": {"La": "9 O (3 at 2.44, 3 at 2.71 and 3 at 2.76 Å) [3 more O at 3.09 Å]", "Zn": "6 O at 2.04 Å [ZnO₆ octahedron]", "Co": "6 O at 1.88 Å [CoO₆ octahedron]", "O": "1 Co at 1.88 Å, 1 Zn at 2.04 Å (Co–O–Zn 161°) and 3 La (1 at 2.44, 1 at 2.71 and 1 at 2.76 Å)"}, "shortest_distances_of_other_pairs_Å": {"La–Co": 3.29, "La–Zn": 3.3, "La–La": 3.86, "Zn–Co": 3.87}, "lowest_mixture_of_other_formulas": [{"formula": "ZnCo2O4", "space_group": "Fd-3m", "share_of_atoms": 0.35, "formation_energy_eV_per_atom": -1.439, "structure_is_from": "the Materials Project"}, {"formula": "La2O2(O2)", "space_group": "C2/m", "share_of_atoms": 0.3, "formation_energy_eV_per_atom": -3.24, "structure_is_by_analogy": true}, {"formula": "La2O3", "space_group": "P-3m1", "share_of_atoms": 0.25, "formation_energy_eV_per_atom": -3.771, "structure_is_from": "the Materials Project"}, {"formula": "ZnO", "space_group": "P6_3mc", "share_of_atoms": 0.1, "formation_energy_eV_per_atom": -1.71, "structure_is_from": "the Materials Project"}], "energy_above_that_mixture_meV_per_atom": -4}, "structure": {"cell": {"a": 5.52, "c": 13.184}, "sites": [["La", "6c", 0, 0, 0.2507], ["Zn", "3a", 0, 0, 0], ["Co", "3b", 0, 0, 0.5], ["O", "18f", 0.0161, 0.449, 0.2478]], "relaxed_in": "r²SCAN+U (U = 2.3 eV on Co)", "before_relaxation": {"source": "a calculated one from the Open Quantum Materials Database", "space_group": "P-1", "cell": {"a": 5.403, "b": 5.418, "c": 5.443, "alpha": 61.18, "beta": 60.84, "gamma": 60.57}, "sites": [["La", "2i", 0.251, 0.2459, 0.2542], ["Zn", "1a", 0, 0, 0], ["Co", "1h", 0.5, 0.5, 0.5], ["O", "2i", 0.208, 0.7701, 0.3117], ["O", "2i", 0.2661, 0.668, 0.8119], ["O", "2i", 0.3059, 0.214, 0.7094]]}}, "notes_on_the_results": {"notes": ["The crystal's relaxation moved far from the starting structure.", "The crystal's relaxation began in space group P-1 with 10 atoms in the primitive cell, and ended within 0.03 Å of the higher symmetry of space group R-3.", "No other structure of this formula was found to lie lower.", "Occupations of the d shells' natural orbitals, out of 1 for each spin, with U = 2.3 eV on Co: Co, majority 1.00 × 3, 0.56 × 2 and minority 0.99 × 2, 0.40 × 2, 0.17.", "The electrons with a U may settle in several states, and this is the lowest that a search found in this cell."]}, "run_times": {"relaxation_and_ground_state": ["The learned potential PET-OMat, first guess at the structure, which DFT may not use (10 atoms): 7 s on 4 vCPUs (Intel Xeon).", "r²SCAN+U single point, 15 runs: from 11 s (10 atoms, 80 k-points, light settings) to 36 s (10 atoms, 100 k-points, spin-polarised) on 4 vCPUs (AMD EPYC), summing to 5.6 min.", "r²SCAN+U single point, 8 runs (spin-polarised, light settings): from 11 s (20 atoms, 40 k-points) to 20 s (20 atoms, 105 k-points) on 16 vCPUs (AMD EPYC), summing to 2.1 min.", "r²SCAN+U search for the lowest filling of the orbitals, 3 runs (spin-polarised, light settings): from 23 s (20 atoms, 12 k-points) to 4.5 min (10 atoms, 3×3×3 k-mesh) on 4 vCPUs (AMD EPYC), summing to 7.0 min.", "r²SCAN+U relaxation, 7 runs (spin-polarised): from 32 s (10 atoms, 7×7×7 k-mesh, 2 steps) to 1.9 min (10 atoms, 7×7×7 k-mesh, 17 steps) on 16 vCPUs (AMD EPYC), summing to 7.0 min.", "r²SCAN+U single point with band energies, 3 runs (20 atoms, 196 k-points, spin-polarised): from 25 s (bands at 15 k-points) to 43 s (bands at 134 k-points) on 16 vCPUs (AMD EPYC), summing to 1.8 min.", "Together these used 3.7 vCPU-hours."]}}